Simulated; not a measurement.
{"formula": "BaPuO4", "space_group": "Pbcm", "property": "magnetic ground state among collinear orders", "method": {"name": "r²SCAN", "program": "dft", "known_error": "On compounds of Ce, Yb and the actinides in our tests, it told rightly whether a magnet has a net moment or is an antiferromagnet in 29 of 41, and gave moments to 30 of 43 that have no magnetic order."}, "notes": ["The moments are spins alone, and a site's is that within a sphere whose radius is about 0.4 of its atom's shortest bond.", "A label such as O1 counts that element's sites, in the structure's order.", "The values with spin–orbit coupling rest on a further run, with no atom moved and the spins started along c. All the others leave it out. A small change in an actinide's spin doesn't show that the coupling matters little.", "A partly filled 5f shell has several states in r²SCAN, and a calculation can end in one that is up to 0.1 eV per atom above the lowest, with another gap and another ranking of the magnetic orders.", "The moments on plutonium are the spins alone, without the orbital moment, which opposes the spin and is usually as large or larger. The real moments on plutonium, and their order, may be quite different, or they may vanish.", "r²SCAN puts the filled 5f levels of plutonium too high and the empty ones too low, so the real gap may be much wider than r²SCAN's, as it was by 1.5 to 2 eV in our tests of three dioxides.", "With spin–orbit coupling a gap in r²SCAN is usually too narrow, so it needn't be nearer the real one than the gap without."], "caution": "Some of these results are doubtful; see the notes after them.", "structure": {"cell": {"a": 5.66, "b": 8.136, "c": 8.256}, "sites": [["Ba", "4d", 0.4711, 0.1995, 0.25], ["Pu", "4a", 0, 0, 0], ["O", "4c", 0.1532, 0.25, 0], ["O", "4d", 0.1195, 0.5247, 0.25], ["O", "8e", 0.2921, 0.5745, 0.5705]], "relaxed_in": "r²SCAN", "starting_structure": "a calculated one from the Alexandria database"}, "values": {"magnetic_order": "ferromagnetic", "kind_of_order_is_decided_in_this_method": false, "net_moment_μB_per_formula_unit": 2.0, "magnetisation_T": 0.25, "site_moments_μB": {"Pu": 1.86, "O1": -0.08, "O2": -0.1, "O3": -0.1}, "with_spin_orbit": {"sizes_of_spin_moments_μB": {"Pu": 1.71}, "net_spin_moment_μB_per_formula_unit": 1.88}, "without_it_on_the_same_k_points": {"sizes_of_spin_moments_μB": {"Pu": 1.86}, "net_spin_moment_μB_per_formula_unit": 2.0}, "list_of_orders": [{"order": "spins opposed in none of the Pu–Pu pairs at 4.07 Å, none at 4.13 Å and all at 5.66 Å", "energy_meV_per_magnetic_atom": 0.0}, {"order": "parallel spins", "energy_meV_per_magnetic_atom": 0}, {"order": "spins opposed in half of the Pu–Pu pairs at 4.07 Å, none at 4.13 Å and none at 5.66 Å", "energy_meV_per_magnetic_atom": 8.6}, {"order": "spins opposed in half of the Pu–Pu pairs at 4.07 Å, none at 4.13 Å and all at 5.66 Å", "energy_meV_per_magnetic_atom": 8.7}, {"order": "spins opposed in none of the Pu–Pu pairs at 4.07 Å, all at 4.13 Å and all at 5.66 Å", "energy_meV_per_magnetic_atom": 27}]}, "ground_state": {"method": "r²SCAN", "program": "dft", "energy_above_hull_meV_per_atom": 0}, "notes_on_the_results": {"notes": ["By their coarse meshes of k-points, the list's energies can be several meV off.", "The magnetic order is undecided, since the lowest states are too close to rank with confidence. One of them has opposed spins and no net moment, and the values are for another. The pairs that O bridges at over 140° are Pu–O–Pu at 4.13 Å (142°).", "This is the lowest state found from 19 collinear starts. The list's distances and energies, per Pu, are from rougher runs with fewer k-points, on the structure relaxed from parallel spins. With the full k-points, and relaxed only where that promised a gain, the best other state lies within 0.1 meV per Pu of it. The list leaves out further states, from +14.0 up."]}}